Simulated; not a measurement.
{"step": "NH2* → NH* + H*", "face": "CoSi(100)", "about": "Part of a network of reactions for the thermal atomic layer deposition of CoSi on itself. The slab was cut from the crystal at rev-vdW-DF2's lattice (a = 4.419 Å), and is 7.5 Å thick, with its lowest 50% of atoms held and Co and Si outermost. In rev-vdW-DF2 it had the lowest surface energy, by only 1 to 3%, of 29 endings of 6 low-index faces that aren't polar, each in its smallest cell, at chemical potentials midway between those of the film's equilibria with its two neighbouring solids. In rev-vdW-DF2's tests of this slab with Cl, CO and an adatom, a finer k-mesh than the energies' moved an energy of adsorption by up to 0.008 eV (0.5%), a wider cell (where the site was the same) by 0.005 eV (0.3%), and more held layers by 0.01 eV (0.7%), where the percentages are of those energies' mean size. The clean slab has no moment in rev-vdW-DF2, but r²SCAN+rVV10 has a magnetic state that is 20 meV an atom lower, which isn't used.", "method": "Plane-wave PAW DFT in our DFT code. rev-vdW-DF2 made the structures and vibrations, from starts that learned potentials proposed, and r²SCAN+rVV10, optB88-vdW and RPBE are single points on those structures. optB88-vdW is close kin to rev-vdW-DF2, so their agreement shows little, and RPBE has no dispersion, so it binds large fragments too weakly. A star marks what is adsorbed. Each fragment is alone in its cell on a clean face, where a film that grows is crowded and rough. Energies are electronic, with no zero-point energy unless they say so. The slab is Co48Si48, with its lowest 48 atoms held, in a cell of 1.17 nm² by 22.5 Å, with a dipole correction. Its k-mesh is 2×2 shifted for structures and 3×3 for energies, which are extrapolated from a Gaussian smearing of 0.2 eV. Each energy had a search for lower electronic states. rev-vdW-DF2's also tested for a magnet, and the other methods have spin only where it found one. Wavenumbers are with the slab held still, so by the reduced mass the stretch of a bond to one of its atoms is too low, by up to about half where that atom is much the lighter. Reactants and products are each at their lowest found, and apart, from runs that aren't among those timed here. Atoms count as bonded within 1.22 times the sum of their covalent radii plus 0.1 Å, and hollows of different stacking aren't told apart.", "search": "The learned potential PET-MAD began 18 scans and 40 guesses with the bonds half made, and refined the lowest, which it also tried at 24 other places. Another learned potential climbed from 32 copies of the lowest tops. DFT tried 4 of the lowest paths, and a lower one may exist. Moves between sites and conformers are taken to be faster than the step. One calculator jumped between all these structures, which is the likely cause of any warning on its trajectory's energy.", "known_errors": ["Against 15 barriers of small molecules on Ru, Rh, Ir and NiAl, derived from measurements (three are those of functionals that match molecular beams, one of them RPBE), the mean absolute error was 0.41 eV (46% of the mean size) in rev-vdW-DF2, 0.50 (55%) in r²SCAN+rVV10, 0.35 (39%) in optB88-vdW and 0.16 (18%) in RPBE. On average rev-vdW-DF2 put the 7 from the gas 0.56 eV (77%) too low, the 5 splittings on the surface 0.29 eV (31%) too low and the 3 recombinations 0.28 eV (22%) too high. In rev-vdW-DF2, 29 differences between them of over 0.2 eV (0.87 on average) were 58% off, and 86% had the right sign. So rev-vdW-DF2 missed our pass mark (0.2 eV and 25%, with differences under 50% off and 85% right in sign). RPBE met it. Trends between faces are barely tested. No measured case had a halogen, a precursor or a large ligand, or was on Mo or a silicide.", "A random 162 steps were searched again on PET-MAD alone, about three times as hard and from another seed. In rev-vdW-DF2 its top was over 0.1 eV lower (about 14% of a typical barrier) in 24, and that much higher in 11. Only 10 of the lower ones were converged saddles that lead to the products, and those were at most 0.5 eV lower.", "As a test of the program alone, VASP made r²SCAN+rVV10 single points on the same structures for 1099 steps of smaller fragments without spin. Its barriers differed from our DFT code's by a mean 0.004 eV (0.6% of their mean size), and by at most 0.03."], "outcome": "The top is a saddle that was converged on DFT's forces, with a negative curvature along its mode. DFT relaxations from its two sides gave the structures before and after it. Those could stop at 0.05 eV/Å, so either may be a shelf and no true minimum.", "top_above_the_reactants_eV": {"rev-vdW-DF2": 1.52, "r²SCAN+rVV10": 1.61, "optB88-vdW": 1.54, "RPBE": 1.62, "range": "0.10 eV, 6% of their mean size (0.09 eV without RPBE)"}, "reaction_energy_eV": {"rev-vdW-DF2": 0.6, "r²SCAN+rVV10": 0.67, "optB88-vdW": 0.57, "RPBE": 0.79, "range": "0.22 eV, 33% of their mean size (0.10 eV without RPBE)", "signs": "agree"}, "rates": {"about": "By transition-state theory, at kT/h over the highest in free energy of the top and the two sides, with no tunnelling, diffusion or count of equivalent paths. Where two fragments meet, a constant is per site, and is to be multiplied by both coverages. The adsorbate's atoms vibrate harmonically on a rigid slab, with imaginary modes and those under 50 cm⁻¹ raised to that, which understates the entropy of what is loosely bound.", "°C": [200, 300, 400], "forward": {"rev-vdW-DF2_zero_point_change_to_the_top_eV": -0.19, "rev-vdW-DF2_prefactor_over_the_top_at_300_°C_per_s": "1.5e+13", "log10_rate_constant_per_s": {"rev-vdW-DF2": [-1.0, 1.5, 3.3], "r²SCAN+rVV10": [-2.0, 0.7, 2.7], "optB88-vdW": [-1.2, 1.4, 3.2], "RPBE": [-2.1, 0.6, 2.6], "range": [1.1, 0.9, 0.7], "range_without_RPBE": [1.0, 0.8, 0.6]}}, "backward": {"rev-vdW-DF2_zero_point_change_to_the_top_eV": -0.04, "rev-vdW-DF2_prefactor_over_the_top_at_300_°C_per_s": "2.4e+13", "log10_rate_constant_per_s": {"rev-vdW-DF2": [4.0, 5.7, 6.9], "r²SCAN+rVV10": [3.7, 5.5, 6.7], "optB88-vdW": [3.5, 5.3, 6.6], "RPBE": [4.9, 6.5, 7.6], "range": [1.4, 1.2, 1.0], "range_without_RPBE": [0.5, 0.4, 0.3]}}}, "in_rev-vdW-DF2": {"apart": {"NH2*": "N to 1 Co and 1 Si", "H*": "H to 1 Co and 1 Si", "NH*": "N to 1 Co and 2 Si"}, "along_the_path": {"before": {"eV_against_the_top_on_the_structures_mesh": -1.52, "parting_N1–H2_Å": 1.02, "bonded": "N to 1 Co and 1 Si"}, "top": {"eV_against_the_top_on_the_structures_mesh": 0.0, "parting_N1–H2_Å": 1.54, "bonded": "N to 1 Co and 1 Si; H to 1 Co"}, "after": {"eV_against_the_top_on_the_structures_mesh": -0.55, "parting_N1–H2_Å": 2.39, "bonded": "N to 1 Co and 1 Si; H to 1 Co and 1 Si"}}, "at_the_top": {"bonds_to_the_slab_Å": {"N1–Si(s)": [1.75], "N1–Co(s)": [1.98], "H2–Co(s)": [1.51]}, "own_bonds_Å": {"N1–H3": 1.02}, "bader_charge_e": -0.97, "bader_charges_e": {"N1": -1.4, "H2": 0.06, "H3": 0.37}, "work_function_eV": {"clean": 4.79, "with_it": 4.75}, "d_band_centre_of_the_bonded_atoms_when_clean_eV": -1.05, "largest_move_of_a_slab_atom_Å": 0.15, "wavenumbers_cm-1": "1005i 168 330 383 510 662 1029 1882 3406", "structure_Å": "N1 0.00 0.00 1.47; H2 -0.41 1.48 1.57; H3 -0.77 -0.37 2.04; Si(s) 0.70 -0.87 0.13; Co(s) -0.39 1.34 0.07"}}, "doubts": ["Some of these results are doubtful; see the notes after them."], "notes_on_the_results": {"doubts": ["NH2* has a moment, but r²SCAN+rVV10 would make the whole slab a magnet. So that method ran without spin, and its energy includes rev-vdW-DF2's change with spin, of -0.00 eV."]}, "run_times": ["a search for a fragment's poses with the learned potential PET-MAD (99 atoms): 139 s on 16 vCPUs (AMD EPYC).", "a search for a step's saddles with the learned potential PET-MAD (99 atoms): 955 s on 16 vCPUs (AMD EPYC).", "rev-vdW-DF2 search for a saddle and its ends in our DFT code, with the learned potential PET-MAD choosing the steps, 2 runs (99 atoms): 628 to 1,068 s each on 16 vCPUs (AMD EPYC).", "rev-vdW-DF2 relaxation of a slab in our DFT code (96 atoms): 26 s on 16 vCPUs (AMD EPYC).", "rev-vdW-DF2 single point on a slab in our DFT code, with a search for lower electronic states, 3 runs (96 to 99 atoms): 20 to 482 s each on 16 vCPUs (AMD EPYC).", "r²SCAN+rVV10 single point on a slab in our DFT code, with a search for lower electronic states, 2 runs (96 to 99 atoms): 140 to 256 s each on 16 vCPUs (AMD EPYC).", "optB88-vdW single point on a slab in our DFT code, with a search for lower electronic states, 2 runs (96 to 99 atoms): 38 to 69 s each on 16 vCPUs (AMD EPYC).", "RPBE single point on a slab in our DFT code, with a search for lower electronic states, 2 runs (96 to 99 atoms): 33 to 44 s each on 16 vCPUs (AMD EPYC).", "searches for saddles and their ends with a learned potential, and not DFT (99 atoms): 6 s on one shared H100.", "rev-vdW-DF2 force constants of an adsorbate by finite differences in our DFT code (99 atoms): 381 s on 16 vCPUs (AMD EPYC)."]}